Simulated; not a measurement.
{"formula": "MnCl3", "space_group": "C2/c", "property": "effective masses", "method": {"name": "r²SCAN+U+rVV10 without spin–orbit coupling or phonons, as the bare bands' conductivity masses, averaged over each edge's carriers at 300 K", "program": "The DFT code and BoltzTraP2 26.3.1"}, "notes": ["The layers lie in the ab plane.", "A carrier's mass is the harmonic mean over directions.", "The distance to the next band is the least at one k-point, among the states within 0.1 eV of the edge.", "The moments are held in their order, which a real crystal may have lost at 300 K. Another order, even of nearly the same energy, can halve or double a heavy mass.", "Values are capped at 50 mₑ. A heavier mass is only rough, and the interpolation's noise can make it far too light.", "These masses can depend strongly on the U, and with the same U two codes differed by a quarter in one of our tests. Real carriers in such a crystal may hop as small polarons, which are left out.", "Coordinates of k are in the reciprocal axes of the conventional cell.", "The remaining notes are on the crystal's structure and ground state.", "In our tests on five chlorides and bromides, the gap in r²SCAN with a U was up to 1.5 eV too narrow.", "r²SCAN+U+rVV10 can choose the wrong magnetic order, or give one to a crystal that really has none."], "caution": "Some of these results are doubtful; see the notes after them.", "values": {"electron_mass_mₑ": 9.3, "electron_masses_by_direction_mₑ": {"along b": 4.2, "at 2° from [101]": 12, "at 28° from a": "over 50"}, "electron_mass_within_layers_mₑ": 7.8, "electron_density_of_states_mass_mₑ": 15, "effective_density_of_conduction_states_at_300_K_per_cm3": 1.5e+21, "conduction_bottom_at": "zone-boundary point k = (0.5, 0.5, −0.5)", "distance_to_the_next_conduction_band_of_its_spin_eV": 0.03, "hole_mass_mₑ": 13, "hole_masses_by_direction_mₑ": {"at 18° from [10−1]": 6.9, "at 14° from [101]": 21, "along b": 23}, "hole_mass_within_layers_mₑ": 14, "hole_density_of_states_mass_mₑ": 21, "effective_density_of_valence_states_at_300_K_per_cm3": 2.3e+21, "valence_top_at": "zone-boundary point k = (0.5, 0.5, −0.5)", "distance_to_the_next_valence_band_of_its_spin_eV": 0.01}, "structure": {"cell": {"a": 6.373, "b": 10.108, "c": 11.527, "beta": 93.67}, "sites": [["Mn", "4e", 0, 0.0044, 0.25], ["Mn", "4e", 0, 0.6634, 0.25], ["Cl", "8f", 0.1371, 0.1661, 0.8689], ["Cl", "8f", 0.1612, 0.1579, 0.3683], ["Cl", "8f", 0.1611, 0.4898, 0.8683]], "relaxed_in": "r²SCAN+U+rVV10 (U = 1.7 eV on Mn)", "starting_structure": "a calculated one from the Open Quantum Materials Database"}, "ground_state": {"method": "r²SCAN+U+rVV10", "program": "dft", "energy_above_hull_meV_per_atom": 0, "magnetic_order": "antiferromagnetic"}, "notes_on_the_results": {"notes": ["Electrons, whose edge lies at the zone-boundary point k = (0.5, 0.5, −0.5): 4.22 mₑ along b, 11.9 at 2° from [101] and 330 at 28° from a, with a harmonic mean of 9.25. Within the layers the mass runs from 4.22 mₑ along b to 48.5 along a, with a harmonic mean of 7.76. Their density-of-states mass, with all bands and valleys, is 15.1 mₑ. At the edge's own wavevector, the next band of its spin lies 0.13 eV higher. Among the states within 0.1 eV of the edge, that vertical distance falls to about 0.03 eV.", "The gap of these bands, 1.12 eV, is well under HSE06's, 2.22, but HSE06 can overstate the gaps of such compounds, so either may be the nearer."], "on_the_method": {"known_error": "We have no test on magnets or on bands as narrow as its electrons' and holes', whose masses depend strongly on the functional and the U, and whose real carriers often hop as small polarons."}}, "run_times": {"this_property": ["r²SCAN+U+rVV10 single point with band energies, 6 runs (16 atoms, 120 k-points, spin-polarised): from 14 s (bands at 2 k-points) to 2.9 min (bands at 320 k-points) on 16 vCPUs, summing to 10 min.", "BoltzTraP2, band interpolation and Boltzmann transport (16 atoms, 12 bands, 335 irreducible k-points): 6 s on 4 vCPUs (AMD EPYC).", "Together these used 2.7 vCPU-hours."]}}